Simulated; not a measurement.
{"formula": "Sr6CaHf(BO3)6", "space_group": "R-3", "property": "electric field gradients and quadrupole couplings", "method": {"name": "r²SCAN", "program": "dft", "known_error": "In our tests on 74 crystals, 83 quadrupole couplings of various elements lay typically 10% from the measured ones, and within 25% four times in five, though small ones can be far off."}, "notes": ["The gradients are for atoms at rest. Vzz is the tensor's principal value of largest size. A coupling is the size of eQVzz/h, for the isotope's tabulated quadrupole moment Q (Stone, IAEA, INDC(NDS)-0833, 2021). A site's number counts its element's sites in the structure's order.", "Spin–orbit coupling is left out, which can move the gradients at and beside Hf. In our tests it moved some heavy elements' by next to nothing, and Bi's in Bi₂Se₃ by over half.", "The remaining notes are on the crystal's structure and ground state.", "The gap in r²SCAN is typically 20 to 30% too narrow, by our tests."], "caution": "Some of these results are doubtful; see the notes after them.", "structure": {"cell": {"a": 12.294, "c": 9.326}, "sites": [["Sr", "18f", 0.0363, 0.4665, 0.3129], ["Ca", "3a", 0, 0, 0], ["Hf", "3b", 0, 0, 0.5], ["B", "18f", 0.0596, 0.1962, 0.2376], ["O", "18f", 0.0065, 0.264, 0.1908], ["O", "18f", 0.0347, 0.8671, 0.1536], ["O", "18f", 0.0437, 0.1587, 0.3825]], "relaxed_in": "r²SCAN", "starting_structure": "a calculated one from the Materials Cloud three-dimensional crystals database, as copied in the data set Massive Atomic Diversity"}, "values": {"sites": {"Sr": {"Vzz_1e21_V_per_m2": -6.22, "asymmetry": 0.89, "isotope": "87Sr", "quadrupole_coupling_size_MHz": 45.9, "highest_NQR_line_MHz": 7.13}, "Ca": {"Vzz_1e21_V_per_m2": -1.09, "asymmetry": 0.0, "isotope": "43Ca", "quadrupole_coupling_size_MHz": 1.08, "highest_NQR_line_MHz": 0.231}, "Hf": {"Vzz_1e21_V_per_m2": 8.68, "asymmetry": 0.0, "isotope": "177Hf", "quadrupole_coupling_size_MHz": 708, "highest_NQR_line_MHz": 152}, "B": {"Vzz_1e21_V_per_m2": 2.65, "asymmetry": 0.36, "Vzz_axis": "at 89° to its shortest bond (to O)", "isotope": "11B", "quadrupole_coupling_size_MHz": 2.6, "highest_NQR_line_MHz": 1.33}, "O1": {"Vzz_1e21_V_per_m2": -5.83, "asymmetry": 0.46, "isotope": "17O", "quadrupole_coupling_size_MHz": 3.61, "highest_NQR_line_MHz": 1.04}, "O2": {"Vzz_1e21_V_per_m2": -6.12, "asymmetry": 0.62, "isotope": "17O", "quadrupole_coupling_size_MHz": 3.79, "highest_NQR_line_MHz": 1.07}, "O3": {"Vzz_1e21_V_per_m2": 5.24, "asymmetry": 0.99, "isotope": "17O", "quadrupole_coupling_size_MHz": 3.24, "highest_NQR_line_MHz": 0.859}}}, "ground_state": {"method": "r²SCAN", "program": "dft", "energy_above_hull_meV_per_atom": 0, "magnetic_order": "none"}, "notes_on_the_results": {"notes": ["By Löwdin's projections, B's p orbital along the axis of Vzz holds 0.55 electrons, and the two across it 0.65 each on average. These counts move charge from anions to cations, so they compare only between sites with like neighbours, and to about 0.03 electron. In our tests an imbalance of under 0.2 electron followed the gradient poorly.", "Where the asymmetry is near 1, Vzz's sign and axis say little."]}, "run_times": {"this_property": ["r²SCAN single point with electric field gradients (32 atoms, 100 k-points): 8 s on 16 vCPUs (AMD EPYC).", "r²SCAN single point (32 atoms, 100 k-points): 11 s on 16 vCPUs (AMD EPYC).", "Together these used 5.1 vCPU-minutes."]}}